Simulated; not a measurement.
{"formula": "Sc3Ni6Ge2", "space_group": "Im-3m", "property": "Bader charges", "method": {"name": "r²SCAN, with Bader's analysis of the density", "program": "our DFT code", "known_error": "In our tests on over 100 crystals, our DFT code's and VASP's mean charges of an element differed by 0.01 e in the median, and by about 0.3 e at most, in perchlorates, where our DFT code's match a calculation with all the electrons."}, "notes": ["A Bader charge is not an oxidation state: in a salt it's usually smaller, and in an alloy it also counts how the atoms share the space.", "Our own script averages the atoms' charges, and gives any maximum of the density on a bond between two like atoms of a non-metal or metalloid to those atoms.", "Electrons between the atoms, as in an electride, count as an atom's unless the density has a maximum there."], "values": {"mean_charges_e": {"Sc": 1.46, "Ni": -0.48, "Ge": -0.65}, "mean_basin_volumes_Å3": {"Sc": 12.1, "Ni": 13.1, "Ge": 18.6}, "electrons_outside_the_atoms_per_formula_unit": 0.2}, "structure": {"cell": {"a": 8.507}, "sites": [["Sc", "12e", 0.285, 0, 0], ["Ni", "24h", 0, 0.3394, 0.3394], ["Ge", "8c", 0.25, 0.25, 0.25]], "relaxed_in": "r²SCAN", "starting_structure": "a calculated one from the Alexandria database"}, "ground_state": {"method": "r²SCAN", "program": "our DFT code", "energy_above_hull_meV_per_atom": 20, "magnetic_order": "none"}, "notes_on_the_results": {"notes": ["The density has maxima away from the nuclei, whose 0.20 electrons per formula unit belong to no atom."]}, "run_times": {"this_property": ["Our DFT code, r²SCAN single point with Bader charges (22 atoms, 7×7×7 k-mesh): 77 s on 4 vCPUs (Intel Xeon)."]}}